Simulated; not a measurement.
{"formula": "FeMo2Te4", "space_group": "P1", "property": "relaxed structure and formation energy", "method": {"name": "r²SCAN+rVV10", "program": "dft", "known_error": "On compounds with a large volume per atom in our tests, it missed measured formation enthalpies by 0.06 eV per atom and volumes by 1.7% on average. Its competing phases and elements may have used any of our builds. Put on one zero, their energies agreed within 0.13 meV per atom in nine of ten, but about one magnetic run in fifty ended in another state."}, "notes": ["A learned potential took the relaxation's first steps, and DFT finished it. No distortion of lower symmetry was looked for, except any that an order of spins or orbitals brings, so the crystal may be unstable against one.", "The values with spin–orbit coupling rest on a further run, with no atom moved and the spins started along c. All the others leave it out.", "The hull is built from a list of measured and predicted phases of these elements, in the same method. Most of those were relaxed by a learned potential and then loosely by DFT, which in a few left the potential's cell as it was.", "In our tests the cohesive energies of 22 transition metals missed by 0.4 eV per atom on average, and a compound carries its elements' errors in proportion.", "A label such as Fe1 counts that element's sites, in the structure's order.", "The formation energy is relative to ferromagnetic bcc Fe, bcc Mo and trigonal Te.", "Our list of phases has no other structure of this formula, so none was compared.", "r²SCAN+rVV10 can give a metal moments that are too large, or that the real one lacks, and can choose the wrong order.", "r²SCAN puts the magnetic metals Cr, Fe and Co too low in energy beside many of their compounds, so this crystal's energy above the hull may be too high."], "caution": "Some of these results are doubtful; see the notes after them.", "structure": {"cell": {"a": 6.984, "b": 7.107, "c": 7.089, "alpha": 93.43, "beta": 93.23, "gamma": 94.93}, "sites": [["Fe", "1a", 0, 0, 0], ["Fe", "1a", 0.1313, 0.6833, 0.1706], ["Mo", "1a", 0.0852, 0.4893, 0.8265], ["Mo", "1a", 0.2969, 0.8231, 0.8721], ["Mo", "1a", 0.7921, 0.6556, 0.9585], ["Mo", "1a", 0.9586, 0.786, 0.6615], ["Te", "1a", 0.1704, 0.1245, 0.695], ["Te", "1a", 0.2797, 0.6218, 0.5264], ["Te", "1a", 0.3224, 0.0192, 0.2081], ["Te", "1a", 0.4217, 0.5052, 0.0409], ["Te", "1a", 0.6677, 0.9757, 0.7956], ["Te", "1a", 0.7399, 0.4441, 0.6206], ["Te", "1a", 0.8269, 0.8594, 0.2918], ["Te", "1a", 0.9202, 0.3569, 0.1475]], "relaxed_in": "r²SCAN+rVV10", "before_relaxation": {"source": "a guess, made by putting other elements into another crystal's structure, and relaxing or resizing it with learned potentials", "space_group": "P1", "cell": {"a": 7.051, "b": 7.117, "c": 7.121, "alpha": 92.76, "beta": 93.47, "gamma": 94.59}, "sites": [["Fe", "1a", 0, 0, 0], ["Fe", "1a", 0.1283, 0.7023, 0.1672], ["Mo", "1a", 0.0858, 0.5018, 0.8338], ["Mo", "1a", 0.2946, 0.8352, 0.8767], ["Mo", "1a", 0.7941, 0.6696, 0.9635], ["Mo", "1a", 0.9585, 0.8016, 0.6647], ["Te", "1a", 0.1651, 0.139, 0.7016], ["Te", "1a", 0.2762, 0.638, 0.5322], ["Te", "1a", 0.317, 0.0313, 0.2107], ["Te", "1a", 0.4215, 0.5195, 0.0484], ["Te", "1a", 0.671, 0.994, 0.8025], ["Te", "1a", 0.7429, 0.4633, 0.6273], ["Te", "1a", 0.8248, 0.8788, 0.2922], ["Te", "1a", 0.9256, 0.3735, 0.1538]]}}, "values": {"formation_energy_eV_per_atom": -0.198, "energy_above_hull_meV_per_atom": 64, "cohesive_energy_eV_per_atom": 4.05, "band_gap_eV": 0.0, "states_at_fermi_level_per_eV_per_atom": 0.15, "unenhanced_sommerfeld_coefficient_mJ_per_K2_per_mol_of_atoms": 0.36, "density_g_per_cm3": 7.21, "volume_Å3_per_atom": 24.94, "magnetic_order": "ferrimagnetic", "kind_of_order_is_decided_in_this_method": false, "net_moment_μB_per_formula_unit": 0.03, "formation_energy_with_spin_orbit_eV_per_atom": -0.194, "band_gap_with_spin_orbit_eV": 0.0, "states_at_fermi_level_with_spin_orbit_per_eV_per_atom": 0.26, "dimensions_of_bonding": 3, "is_polar": true, "nearest_neighbours_Å": {"Fe–Te": 2.61, "Mo–Mo": 2.64, "Mo–Te": 2.68}, "neighbours": {"Fe1 and Fe2": "5 Te at 2.61 to 2.80 Å, 3 Mo at 2.67 to 2.75 Å and 1 Fe at 2.82 Å", "Mo1 and Mo4": "3 Mo at 2.64 to 2.71 Å, 5 Te at 2.70 to 2.82 Å and 1 Fe at 2.72 to 2.75 Å", "Mo2 and Mo3": "2 Fe at 2.67 to 2.73 Å, 5 Te at 2.68 to 2.82 Å and 2 Mo at 2.64 to 2.71 Å", "Te1, Te2, Te4 and Te5": "1 Fe at 2.65 to 2.75 Å and 3 Mo at 2.70 to 2.82 Å", "Te3": "2 Fe at 2.61 and 2.62 Å and 1 Mo at 2.68 Å", "Te6": "3 Mo (1 at 2.73, 1 at 2.74 and 1 at 2.75 Å)", "Te7": "2 Fe at 2.66 and 2.71 Å and 2 Mo at 2.68 and 2.82 Å", "Te8": "2 Fe at 2.63 and 2.80 Å and 2 Mo at 2.76 and 2.79 Å"}, "lowest_mixture_of_other_formulas": [{"formula": "MoTe2", "space_group": "P6_3/mmc", "share_of_atoms": 0.857, "formation_energy_eV_per_atom": -0.306, "structure_is_from": "the Materials Project"}, {"formula": "Fe", "share_of_atoms": 0.143}], "energy_above_that_mixture_meV_per_atom": 64}, "notes_on_the_results": {"notes": ["The states at the Fermi level are averaged over about 0.1 eV. Its bands overlap so little that this average may be what gives it most of them, so they and the Sommerfeld coefficient are only rough.", "Another order lies about as low in the rougher runs, and the net moment is small, so the kind of order isn't decided.", "Through its 5 Te, each Fe shares edges with 1 Fe and 4 Mo, and corners with 1 Fe (Fe–Te–Fe 130°) and 3 Mo. Through their 5 Te, Mo1 and Mo4 each share edges with 2 Fe and 3 Mo, and corners with 1 Fe and 3 Mo (Mo–Te–Mo 127 to 134°). Through their 5 Te, Mo2 and Mo3 each share edges with 2 Fe and 3 Mo, and corners with 2 Fe and 2 Mo (Mo–Te–Mo 127 to 134°).", "It has no gap, as the valence and conduction bands overlap, by at least 0.17 eV.", "With spin–orbit coupling it has no gap, as the valence and conduction bands, of both spins together, overlap by at least 0.27 eV. Without it there is none, as they overlap by at least 0.17 eV. The two overlaps come from different k-points, so a change in them needn't all be the coupling's.", "Its bands, in r²SCAN+rVV10, touch or overlap only slightly, and that functional can close a real gap."]}, "run_times": {"relaxation_and_ground_state": ["The learned potential PET-OMat, first guess at the structure, which DFT may not use (14 atoms): 12 s on 4 vCPUs (AMD EPYC).", "r²SCAN+rVV10 single point, 21 runs: from 17 s (14 atoms, 128 k-points, light settings) to 2.7 min (14 atoms, 280 k-points, spin-polarised) on 16 vCPUs (AMD EPYC), summing to 27 min.", "r²SCAN+rVV10 relaxation, 4 runs: from 74 s (14 atoms, 120 k-points, 8 steps) to 4.3 min (28 atoms, 60 k-points, spin-polarised, 6 steps) on 16 vCPUs (AMD EPYC), summing to 12 min.", "r²SCAN+rVV10 single point with band energies, 3 runs (14 atoms, 280 k-points, spin-polarised): from 2.0 min (bands at 38 k-points) to 3.7 min (bands at 354 k-points) on 16 vCPUs (AMD EPYC), summing to 7.8 min.", "r²SCAN+rVV10 single point with density of states (14 atoms, 54 k-points, 432-point k-mesh for the density of states, spin-polarised): 74 s on 16 vCPUs (AMD EPYC).", "r²SCAN+rVV10+SOC single point with density of states (14 atoms, 54 k-points, 432-point k-mesh for the density of states): 25 min on 16 vCPUs (AMD EPYC).", "r²SCAN+rVV10+SOC single point with band energies (14 atoms, 54 k-points, bands at 22 k-points): 8.9 min on 16 vCPUs (AMD EPYC).", "Together these used 22 vCPU-hours."]}}